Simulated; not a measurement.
{"formula": "Ba5Co5O13Cl", "space_group": "C2/m", "property": "band gap", "method": {"name": "HSE06, without phonons or spin–orbit coupling", "program": "dft", "known_error": "In our tests on 44 magnetic insulators of 3d metals, HSE06 missed the measured gap, mostly an edge of absorption, by 0.7 eV on average, and was usually too wide."}, "notes": ["The least direct gap is taken within one spin.", "HSE06's band edges were sought on its k-mesh, at points where the ground state's bands lie at or near their edges, and where its own levels pointed to a narrower gap. So a place that symmetry doesn't fix is usually taken from those bands, and is only rough.", "HSE06 can hold up moments and open a false gap in a compound that is really a metal, as many with one d electron or a mixed valence are.", "Coordinates of k are in the reciprocal axes of the conventional cell.", "The remaining notes are on the crystal's structure and ground state.", "r²SCAN+U can choose the wrong magnetic order, or give one to a crystal that really has none.", "With a U, an order of the d orbitals can distort a crystal far more than it really does."], "caution": "Some of these results are doubtful; see the notes after them.", "values": {"band_gap_eV": 1.33, "gap_type": "between opposite spins", "valence_top_at": "zone-boundary point k = (1, 0, 0)", "conduction_bottom_at": "near k = (1, 0.32, −0.5)", "least_direct_gap_eV": 1.68, "least_direct_gap_at": "zone-boundary point k = (1, 0, 0)", "sizes_of_the_largest_moments_within_atomic_spheres_μB": {"Co": 3.01, "O": 0.34}}, "measured": ["Measured on Ba5Co5ClO13 (10H, P63/mmc): ordered moment 0.38 μB (for Co, central octahedral Co3+ site, approximate).", "Measured on Ba5Co5ClO13 (10H, P63/mmc): ordered moment 2.27 μB (for Co, tetrahedral Co4+ site)."], "structure": {"cell": {"a": 9.899, "b": 5.669, "c": 24.381, "beta": 90.15}, "sites": [["Ba", "4i", 0.0012, 0, 0.2431], ["Ba", "4i", 0.3323, 0, 0.4605], ["Ba", "4i", 0.3326, 0, 0.0392], ["Ba", "4i", 0.3335, 0, 0.6282], ["Ba", "4i", 0.3334, 0, 0.8731], ["Co", "2a", 0, 0, 0], ["Co", "2c", 0, 0, 0.5], ["Co", "4i", 0.0015, 0, 0.8975], ["Co", "4i", 0.0015, 0, 0.6022], ["Co", "4i", 0.3329, 0, 0.1755], ["Co", "4i", 0.334, 0, 0.3244], ["Cl", "4i", 0.3341, 0, 0.7496], ["O", "4i", 0.1474, 0, 0.5504], ["O", "4i", 0.1476, 0, 0.95], ["O", "4i", 0.1626, 0, 0.1486], ["O", "4i", 0.1696, 0, 0.3555], ["O", "4i", 0.3263, 0, 0.2525], ["O", "8j", 0.071, 0.2189, 0.0491], ["O", "8j", 0.0705, 0.2186, 0.4509], ["O", "8j", 0.0737, 0.2407, 0.8489], ["O", "8j", 0.0773, 0.2438, 0.6496]], "relaxed_in": "r²SCAN+U (U = 2.3 eV on Co)", "starting_structure": "a measured one from the Crystallography Open Database"}, "ground_state": {"method": "r²SCAN+U", "program": "dft", "energy_above_hull_meV_per_atom": 4, "band_gap_eV": 0.31, "magnetic_order": "ferrimagnetic", "kind_of_order_is_decided_in_this_method": false}, "notes_on_the_results": {"notes": ["Those differ slightly, which adds to the error of any difference between the runs, and can by itself fail a check.", "The valence top is in the majority spin, and the conduction bottom in the other.", "HSE06's result is from a start with the d or f orbitals filled another way.", "From the usual start a spin shrank or turned over, and the run ended within 1 meV per atom of it, with no atom moved.", "The remaining notes are on the crystal's structure and ground state.", "The crystal's relaxation began in space group P6_3/mmc with 48 atoms in the primitive cell, and didn't keep that symmetry.", "One structure of this formula that might lie lower, Ba₅Co₅O₁₃Cl (from the Materials Project, space group P6_3/mmc, with 48 atoms in its primitive cell), went uncalculated, so the energy above the hull may be too low.", "The magnetic order is undecided, since a search that included doubled cells couldn't be completed, and an order in one may lie lower. Within the cell too, the lowest states are too close to rank with confidence.", "Against the structure on which the magnetic orders were first compared, the lowest one's relaxation shifts atoms by up to 0.17 Å."]}, "run_times": {"this_property": ["HSE06 single point with band energies (48 atoms, 15 k-points, bands at 6 k-points, spin-polarised): 45 min on 32 vCPUs (AMD EPYC).", "PBEsol+U single point (48 atoms, 9 k-points, spin-polarised): 2.6 min on 4 vCPUs (AMD EPYC).", "PBEsol+U search for the lowest filling of the orbitals (48 atoms, 9 k-points, spin-polarised, light settings): 21 min on 16 vCPUs (AMD EPYC).", "PBEsol+U single point, 5 runs (48 atoms, 9 k-points, spin-polarised): 42 to 77 s each on 4 vCPUs (AMD EPYC), summing to 5.2 min.", "HSE06 single point with band energies (48 atoms, 15 k-points, bands at 6 k-points, spin-polarised): 4.3 min on 32 vCPUs (AMD EPYC).", "Together these used 32 vCPU-hours."]}}